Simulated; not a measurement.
{"defect": "a vacancy of N", "passivant": "H", "place": "1.6 Å into the Al₀.₂₅Ga₀.₇₅N from interface 2, the N face, (000-1), of GaN against Al₀.₂₅Ga₀.₇₅N", "stack": "Al₀.₂₅Ga₀.₇₅N on GaN(0001)", "series": ["the passivants of one N vacancy (at N294, a vacancy of N) in a stack of Al₀.₂₅Ga₀.₇₅N on GaN(0001), by the passivant"], "model": "The clean cell has 320 atoms and is 12.7 × 11.0 Å in the plane. It repeats 13 Å of GaN and 13 Å of Al₀.₂₅Ga₀.₇₅N, with no vacuum. The cell is a coherent (0001) superlattice of 13 Å of GaN and 13 Å of Al₀.₂₅Ga₀.₇₅N, with GaN's r²SCAN lattice constant in the plane (a = 3.184 Å). The Al₀.₂₅Ga₀.₇₅N is stretched by 0.7%. An alloy is ordered, so that each site's four neighbours have their sublattice's mean composition, and its band edges differ somewhat from a random one's. The stack has no carriers to screen its interfaces' polarisation charges, so each layer has a field, and there is no electron gas. It was built from the ideal lattices, and r²SCAN relaxed its atoms and its period.", "method": "Plane-wave PAW DFT in our DFT code, with waves that fade out about a cutoff of 510 eV and end at 561, the one k-point (¼, ¼, ¼) and 0.01 eV of Gaussian smearing. The meta-GGA r²SCAN and the screened hybrid HSE06 each relaxed all the atoms, at a fixed lattice. The learned potential PET-MAD, which knows no charge, relaxed 86 starts of the bare defect and 40 with the passivant, and proposed their forms. Rough neutral single points, and then the relaxed states' orbitals, suggested which charges could be stable with the Fermi level between about -0.2 and 3.5 eV on HSE06's scale below. No charge past ±4 was tried, nor past ±2 in a cell that differs from the clean one only by an O atom or an added H. r²SCAN relaxed the likeliest forms, and any that were built by rule, with the charge +3, +2, +1, 0, −1, −2, −3 or −4 when bare and +4, +2, +1 or 0 with the passivant. In each charge that the bare defect or the passivated one held, it also relaxed any new form among the lowest two that another learned potential found from those forms and 32 or more distortions. For the bare and the passivated defect that search had two rounds, whose starts and forms are counted together, repeats included. The second had more and other distortions, and handed up to twice as many forms to r²SCAN. Since the first binding energies suggested that the two cells had settled differently, each was then also started from the other's stable states, with the passivant taken out or put in as ions. HSE06 relaxed the lowest of them, and further starts. Each charge's lowest state was then solved again with a free spin and a search for lower electronic states. A charge counts only if it stays at the defect, and its periodic images are removed by this study's own solution of Komsa and Pasquarello's model for layered dielectrics. The single points are only of the charges that HSE06 holds. So small a cell can't show a shallow level. A layer's band edges are calculated apart, in the same functional on a k-mesh, and lined up by the potential at its inner atoms. They are the bulk material's, and lack a thin layer's confinement, though a monolayer's are those of the lone sheet. A crystal's have r²SCAN's shift from spin–orbit coupling, which nothing else has, and a glass's lie in the tails of its bands. No energy has vibrations or temperature.", "known_errors": "Against 10 measured activation energies of H₂'s reaction with dangling bonds and of the H's loss, with zero-point terms, HSE06 was 0.35 eV off on average (16% of their size). That missed our marks, but beat predicting no change between like cases. The others' mean misses were: HISS 0.36 eV (17%), r²SCAN 0.39 eV (18%). At the Si and Ge of a channel, its barriers counted from H₂ in the gas were on average 0.33 eV too low (21%), and its energies to free an H atom 0.48 eV too high (18%). Some of the measured barriers count from H₂ dissolved in the oxide, which could move that first error by 0.1 eV (6%) either way. Those are all in Si, SiGe, SiC or SiO₂, and no other material's, passivant's or step's energy was checked. r²SCAN's anharmonic X–H stretches were on average 2.6% from 12 measured ones, some of them on free surfaces. That failed our check, as it did no better between like cases than predicting no change. Against 10 measured levels of dangling bonds at Si and SiC under SiO₂, HSE06 was 0.58 eV off on average (28% of the gap). That failed our check, as it did no better between like cases than predicting no change. On Si its +1/0 levels were on average 0.31 eV too low (28%), and its 0/−1 levels 0.13 eV too high (12%). On SiC those of a C adatom over a second-layer C, which may not be the measured centre, were 2.01 eV too high (62%). Against 46 measured levels of main-group defects in bulk crystals, placed in the middle of such stacks' channels, HSE06 gave a value for 43, and was 0.13 eV off on average (7% of the gap). That missed our marks, but beat predicting no change between like cases. Against 24 measured levels of transition metals placed likewise, HSE06 was 0.18 eV off on average (13% of the gap). That passed our check. Against 7 measured valence offsets of heterojunctions, HSE06 was 0.12 eV off on average (23% of their size). That missed our marks, but beat predicting no change between like cases. HSE06's isotropic hyperfine couplings were a median of 22% from 9 measured ones. That missed our marks, but beat predicting no change between like cases. A 4×4 k-mesh moved r²SCAN's formation energies of seven defects by up to 0.03 eV (about 1%) in a stack on Si that is 12 Å wide, and a Si vacancy's by 0.18 eV (about 5%) in one of 11 Å. The search for forms had one round unless the method says two, and it can miss a lower one, above all in a glass. After one round, a harder search put some charge over 0.1 eV lower in r²SCAN in 18 of 70 random defects, by 0.55 eV on average (19% of those formation energies) and up to 1.3. After two, a third round did so in 8 of 50 others, by 0.47 eV on average (23% of those formation energies) and up to 1.0. A state with fewer than two unpaired electrons had our DFT code's light search for lower electronic states, and its standard one lowered none of 180 such states. In 139 defects, VASP's r²SCAN levels on the same structures differed by 0.02 eV on average (0.8% of the first layer's HSE06 gap). In 73 cases drawn at random, a wider search from another seed found a passivated form over 0.1 eV lower in r²SCAN for 21, by up to 3.44 eV (74% of its binding energy). In 69 cases, VASP's r²SCAN binding energy on the same structures differed by 0.03 eV on average (0.5%).", "notes": ["In HSE06's charge +2 the passivant is beyond a covalent bond's length from every atom of the stack.", "The lone interstitial: In HSE06's charge +1 it brings the new bonds N166–Ga214, Ga214–H321 and N230–H321. In HSE06's charge −1 it brings the new bonds Al210–H321, Ga214–H321 and Ga218–H321.", "Bare: At a level outside the gap of GaN, one of the two charges would in time give its carrier to those bands. It stays at the defect here, since this thin cell's gap is wider or its own atoms hold it."], "conventions": "Edges, levels and orbitals count from each functional's own valence edge of GaN, where that layer comes nearest to the bare defect, though a lone interstitial inside that layer counts from the edge at its own place. A built-in field makes that edge vary with depth, which moves any energy that changes the charge. A binding energy is what it takes to remove the passivant, and a reaction energy is negative where passivation gives energy off. An energy at an edge or at mid-gap has the Fermi level there in GaN, and each defect in its lowest held charge. Atoms keep their numbers in the clean stack, added ones follow those, and z runs across the layers. Each near atom is at its periodic image nearest the defect, so a bond may cross the cell's edge. An IAO charge is an atom's charge in our DFT code's intrinsic atomic orbitals.", "band_edges_eV": {"HSE06": {"GaN": {"valence": 0.0, "conduction": 3.21}, "Al₀.₂₅Ga₀.₇₅N": {"valence": -0.23, "conduction": 3.49}}, "HISS": {"GaN": {"valence": 0.0, "conduction": 4.06}, "Al₀.₂₅Ga₀.₇₅N": {"valence": -0.25, "conduction": 4.34}}, "TASK": {"GaN": {"valence": 0.0, "conduction": 3.11}, "Al₀.₂₅Ga₀.₇₅N": {"valence": -0.23, "conduction": 3.44}}, "r²SCAN": {"GaN": {"valence": 0.0, "conduction": 2.36}, "Al₀.₂₅Ga₀.₇₅N": {"valence": -0.22, "conduction": 2.67}}, "G₀W₀ from HSE06, in the bulk crystal, on HSE06's scale, with no like correction to the defect's levels": {"known_error": "G₀W₀'s edges aren't shown to be better than the hybrids'. It has no vertex terms or vibrations, its gap of Si is 1.41 eV, or 26% over the 1.12 measured at room temperature, and a start from r²SCAN made seven crystals' gaps 6 to 15% narrower.", "GaN": {"valence": -0.8, "conduction": 3.11}, "Al₀.₂₅Ga₀.₇₅N": {"valence": -1.05, "conduction": 3.42}}}, "binding_energy_eV": {"against a free H atom": {"with both in charge +2": {"HSE06": 3.41, "HISS": 3.53, "r²SCAN": 3.46}, "with both in charge +1": {"HSE06": 1.35, "HISS": 1.44, "r²SCAN": 1.52}, "with both in charge 0": {"HSE06": 2.44, "HISS": 2.58, "r²SCAN": 2.51}, "at the valence edge": {"HSE06": 2.92, "HISS": 2.63, "r²SCAN": 3.33}, "at mid-gap": {"HSE06": 2.2, "HISS": 2.33, "r²SCAN": 2.15}, "at the conduction edge": {"HSE06": 2.44, "HISS": 2.3, "r²SCAN": 2.41}}, "against interstitial H, as found at one place 5.0 Å into the Al₀.₂₅Ga₀.₇₅N": {"at the valence edge, where HSE06 gives that the charge +1": {"HSE06": 0.08, "r²SCAN": 1.03}, "at mid-gap, where HSE06 gives that the charge +1": {"HSE06": 0.97, "r²SCAN": 1.03}, "at the conduction edge, where HSE06 gives that the charge −1": {"HSE06": 1.82, "r²SCAN": 1.96}}}, "reaction_energy_at_mid-gap_eV": {"exchanging atoms with H₂ molecules": {"HSE06": 0.07, "HISS": -0.07, "r²SCAN": 0.18}}, "effect on the gap of GaN": {"bare, it has a deep level in the gap; with the passivant, it has a deep level in the gap": ["HSE06", "HISS", "TASK"], "bare, it has the charge +1 across the gap, as a fixed charge or an ionised donor; with the passivant, it has a deep level in the gap": ["r²SCAN"]}, "lowest_held_charges_as_the_Fermi_level_rises_through_that_gap": {"bare": {"HSE06": ["+3", "+1", "0"], "HISS": ["+3", "+1", "0", "−1"], "TASK": ["+1", "0", "−1"], "r²SCAN": ["+1"]}, "passivated": {"HSE06": ["+2", "0"], "HISS": ["+2", "0"], "TASK": ["+2", "0"], "r²SCAN": ["+2", "0"]}}, "charge_transition_levels_eV": {"bare": {"+3/+2, which are never the lowest together in HSE06": {"HSE06": 0.5, "HISS": 0.89, "TASK": 0.01, "r²SCAN": -0.1}, "+3/+1": {"HSE06": 0.44, "HISS": 0.86, "TASK": -0.09, "r²SCAN": -0.11}, "+2/+1, which are never the lowest together in HSE06": {"HSE06": 0.39, "HISS": 0.83, "TASK": -0.18, "r²SCAN": -0.13}, "+1/0": {"HSE06": 3.12, "HISS": 3.61, "TASK": 2.72, "r²SCAN": 2.47}, "0/−1": {"HSE06": 3.28, "HISS": 3.78, "TASK": 2.88, "r²SCAN": 2.72}}, "passivated": {"+2/+1, which are never the lowest together in HSE06": {"HSE06": 2.45, "HISS": 2.91, "TASK": 2.1, "r²SCAN": 1.82}, "+2/0": {"HSE06": 2.24, "HISS": 2.7, "TASK": 1.83, "r²SCAN": 1.65}, "+1/0, which are never the lowest together in HSE06": {"HSE06": 2.03, "HISS": 2.48, "TASK": 1.56, "r²SCAN": 1.48}}}, "agreement_of_the_functionals": {"spread_of_the_binding_energy_at_mid-gap": "0.18 eV, or 8% of HSE06's binding energy", "all_give_the_reaction_with_the_elements_one_sign": false}, "bare_at_mid-gap_in_HSE06": [{"charge": "+1", "net_spin_moment_mu_B": 0, "atoms": [{"atom": "Al306", "bonds_angstrom": {"N302": 1.856, "N2": 1.856, "N298": 1.857}, "bond_angles_degrees": [112.7, 112.7, 114.7], "iao_charge": 0.99, "iao_charge_in_the_clean_stack": 1.08}, {"atom": "Ga314", "bonds_angstrom": {"N301": 1.936, "N290": 1.937, "N10": 1.939}, "bond_angles_degrees": [109.0, 109.8, 110.5], "iao_charge": 0.68, "iao_charge_in_the_clean_stack": 0.85}, {"atom": "Ga320", "bonds_angstrom": {"N299": 1.937, "N292": 1.937, "N16": 1.938}, "bond_angles_degrees": [109.0, 109.9, 110.4], "iao_charge": 0.68, "iao_charge_in_the_clean_stack": 0.85}, {"atom": "Ga278", "bonds_angstrom": {"N266": 1.935, "N272": 1.935, "N258": 1.936}, "bond_angles_degrees": [109.9, 110.0, 113.6], "iao_charge": 0.68, "iao_charge_in_the_clean_stack": 0.85}], "distances_across_the_defect_angstrom": {"Ga314–Ga278": 3.16, "Ga320–Ga278": 3.16, "Ga314–Ga320": 3.2, "Al306–Ga278": 3.3, "Al306–Ga314": 3.33, "Al306–Ga320": 3.33}, "largest_move_of_a_host_atom_angstrom": {"within 5 Å": 0.15, "beyond": 0.01}, "localised_orbitals": [{"eV": -0.27, "spin": "both", "filling": 1.0, "share_on_the_near_atoms": 0.75, "largest_shares": {"Ga320": 0.12, "Ga314": 0.12, "Ga278": 0.11, "Al306": 0.08}}, {"eV": 3.61, "spin": "both", "filling": 0.0, "share_on_the_near_atoms": 0.41, "largest_shares": {"Ga278": 0.09, "Ga320": 0.07, "Ga314": 0.06, "Al306": 0.04}}, {"eV": 3.67, "spin": "both", "filling": 0.0, "share_on_the_near_atoms": 0.65, "largest_shares": {"Ga320": 0.15, "Ga278": 0.13, "Ga314": 0.09, "Al306": 0.04}}, {"eV": 3.73, "spin": "both", "filling": 0.0, "share_on_the_near_atoms": 0.55, "largest_shares": {"Ga314": 0.17, "Ga320": 0.08, "Al306": 0.05, "Ga278": 0.04}}], "included_correction_for_periodic_images_eV": 0.1}], "passivated_in_HSE06": [{"charge": "+2", "net_spin_moment_mu_B": 0, "atoms": [{"atom": "H321", "bonds_angstrom": {}, "iao_charge": -0.2}], "largest_move_of_a_host_atom_angstrom": {"within 5 Å": 0.39, "beyond": 0.08}, "included_correction_for_periodic_images_eV": 0.38, "near_atoms_angstrom": {"H321": [-0.81, 0.59, -0.53], "Ga320": [-0.87, -1.5, 0.02], "Al306": [0.87, 1.56, 0.02], "N292": [0.72, -2.2, -0.73], "N302": [2.27, 0.56, -0.67], "N16": [-0.87, -1.29, 1.9], "N2": [0.71, 1.47, 1.86], "Ga312": [2.32, -1.3, -0.04], "Ga22": [-0.87, 0.55, 2.54], "Ga314": [-2.65, 1.58, 0.02], "Ga278": [-0.88, 0.55, -3.0], "N8": [2.31, -1.29, 1.9], "N299": [-2.47, -2.25, -0.67], "N298": [0.71, 3.27, -0.67], "N10": [-2.46, 1.47, 1.9], "Ga20": [0.74, -2.22, 2.56], "Al276": [0.73, -2.21, -2.63]}}, {"charge": "+1", "net_spin_moment_mu_B": 1, "atoms": [{"atom": "H321", "bonds_angstrom": {"Ga278": 1.774, "Al306": 1.788}, "bond_angles_degrees": [139.9], "iao_charge": -0.18}], "new_bonds_angstrom": {"Ga278–H321": 1.77, "Al306–H321": 1.79}, "largest_move_of_a_host_atom_angstrom": {"within 5 Å": 0.2, "beyond": 0.05}, "hirshfeld_spins": {"Ga320": 0.23, "Ga314": 0.21, "H321": 0.07, "N16": 0.05}, "hyperfine_couplings_MHz": [{"atom": "Ga320", "isotope": "Ga-69", "isotropic": 803.1, "principal_values": [744.2, 747.9, 917.1]}, {"atom": "Ga314", "isotope": "Ga-69", "isotropic": 732.0, "principal_values": [676.6, 680.3, 839.1]}, {"atom": "H321", "isotope": "H-1", "isotropic": 122.1, "principal_values": [113.9, 117.1, 135.5]}, {"atom": "N16", "isotope": "N-14", "isotropic": 19.1, "principal_values": [16.2, 16.3, 24.7]}], "localised_orbitals": [{"eV": 1.4, "spin": "up", "filling": 1.0, "share_on_the_near_atoms": 0.64, "largest_shares": {"Ga320": 0.19, "Ga314": 0.18, "H321": 0.15, "N16": 0.06}}, {"eV": 2.96, "spin": "down", "filling": 0.0, "share_on_the_near_atoms": 0.62, "largest_shares": {"Ga320": 0.18, "Ga314": 0.18, "H321": 0.14, "N16": 0.05}}], "included_correction_for_periodic_images_eV": 0.1}, {"charge": "0", "net_spin_moment_mu_B": 0, "atoms": [{"atom": "H321", "bonds_angstrom": {"Ga320": 1.654, "Al306": 1.692}, "bond_angles_degrees": [176.0], "iao_charge": -0.22}], "new_bonds_angstrom": {"Ga278–Ga314": 2.72, "Al306–H321": 1.69, "Ga320–H321": 1.65}, "largest_move_of_a_host_atom_angstrom": {"within 5 Å": 0.23, "beyond": 0.06}, "localised_orbitals": [{"eV": 1.13, "spin": "both", "filling": 1.0, "share_on_the_near_atoms": 0.63, "largest_shares": {"Ga314": 0.19, "Ga278": 0.19, "H321": 0.12, "N266": 0.08}}], "included_correction_for_periodic_images_eV": 0.0}], "hydrogen's_vibrations_in_r²SCAN": {"charge": "+2", "harmonic_modes_of_its_H_with_all_other_atoms_held_per_cm": [648, 721, 788], "their_zero_point_energy_eV": {"H": 0.134, "D": 0.095}}, "higher_forms_with_the_passivant": {"charge +2": {"r²SCAN": [{"eV_higher": 0.97, "net_spin_moment_mu_B": 0, "new_bonds_angstrom": {"N16–H321": 1.01, "Ga278–Ga320": 2.62}, "broken_bonds_angstrom": {"N16–Ga320": 2.92}}, {"eV_higher": 1.44, "net_spin_moment_mu_B": 0, "new_bonds_angstrom": {"N2–H321": 1.02, "Ga30–H321": 1.89}, "broken_bonds_angstrom": {"N2–Ga30": 2.74}}, {"eV_higher": 1.5, "net_spin_moment_mu_B": 0, "new_bonds_angstrom": {"N298–H321": 1.02, "Ga317–H321": 1.91}, "broken_bonds_angstrom": {"N298–Ga317": 2.81}}, {"eV_higher": 1.56, "net_spin_moment_mu_B": 0, "new_bonds_angstrom": {"N302–H321": 1.04}, "broken_bonds_angstrom": {"N302–Ga313": 2.38}}]}, "charge +1": {"HSE06": [{"eV_higher": 0.16, "net_spin_moment_mu_B": 1, "new_bonds_angstrom": {"Ga314–H321": 1.78, "Ga320–H321": 1.77}}], "r²SCAN": [{"eV_higher": 0.05, "net_spin_moment_mu_B": 1, "new_bonds_angstrom": {"Al306–H321": 1.79, "Ga320–H321": 1.73}}, {"eV_higher": 0.16, "net_spin_moment_mu_B": 1, "new_bonds_angstrom": {"Ga314–H321": 1.77, "Ga320–H321": 1.76}}, {"eV_higher": 0.86, "net_spin_moment_mu_B": 1, "new_bonds_angstrom": {"N290–H321": 1.01, "Ga314–Ga320": 2.48}, "broken_bonds_angstrom": {"N290–Ga314": 2.95}}, {"eV_higher": 1.68, "net_spin_moment_mu_B": 1, "new_bonds_angstrom": {"N2–H321": 1.02, "Ga30–H321": 1.91, "Ga278–Al306": 2.81}, "broken_bonds_angstrom": {"N2–Ga30": 2.74}}]}, "charge 0": {"r²SCAN": [{"eV_higher": 0.58, "net_spin_moment_mu_B": 0, "new_bonds_angstrom": {"Ga278–H321": 1.69, "Al306–Ga320": 2.78, "Ga314–H321": 1.71}}]}}, "run_times": ["r²SCAN relaxation in our DFT code, 35 runs (319 to 321 atoms): 90 to 496 s each on 16 vCPUs (AMD EPYC, Intel Xeon).", "search of the defect's forms with the learned potential PET-MAD, 6 runs (319 to 321 atoms): 241 to 562 s each on 16 vCPUs (AMD EPYC, Intel Xeon).", "r²SCAN single point with a search for lower states in our DFT code, 9 runs (319 to 321 atoms): 120 to 318 s each on 32 vCPUs (AMD EPYC, Intel Xeon).", "r²SCAN rough single points on the proposed forms in our DFT code, 10 runs (319 to 321 atoms): 144 to 352 s each on 16 vCPUs (AMD EPYC, Intel Xeon, Intel Xeon 6975P-C).", "r²SCAN relaxation in our DFT code, 20 runs (319 to 321 atoms): 126 to 657 s each on 32 vCPUs (AMD EPYC, Intel Xeon).", "relaxations with a learned potential, and not DFT, 22 runs (319 to 321 atoms): 6 to 17 s each on one shared H100.", "HSE06 relaxation in our DFT code, 6 runs (319 to 320 atoms): 226 to 550 s each on 32 vCPUs (AMD EPYC, Intel Xeon).", "HSE06 single point with a search for lower states in our DFT code, 9 runs (319 to 321 atoms): 46 to 61 s each on one H200.", "HSE06 relaxation in our DFT code, 7 runs (319 to 321 atoms): 16 to 35 s each on one H200.", "r²SCAN relaxation in our DFT code, 29 runs (319 to 320 atoms): 11 to 28 s each on one H100.", "r²SCAN single point with a search for lower states in our DFT code, 3 runs (320 atoms): 15 to 27 s each on one H100.", "HSE06 relaxation in our DFT code, 8 runs (320 atoms): 20 to 35 s each on one H100.", "HSE06 single point with a search for lower states in our DFT code, 3 runs (320 atoms): 53 to 74 s each on one H100.", "HISS single point with a search for lower states in our DFT code, 6 runs (319 to 320 atoms): 60 to 84 s each on one H200.", "TASK single point with a search for lower states in our DFT code, 6 runs (319 to 320 atoms): 158 to 356 s each on 32 vCPUs (AMD EPYC, Intel Xeon).", "HISS single point with a search for lower states in our DFT code, 3 runs (320 atoms): 67 to 82 s each on one H100.", "TASK single point with a search for lower states in our DFT code, 3 runs (320 atoms): 15 to 22 s each on one H100.", "r²SCAN displacements of hydrogen in our DFT code (320 atoms): 575 s on 16 vCPUs (AMD EPYC 9755)."]}